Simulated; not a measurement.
{"formula": "MgZnSe2", "space_group": "Pna2_1", "property": "point defect", "of": {"defect": "F on Se's site", "site": ["Se", "4a", 0.0743, 0.6182, 0.3691]}, "method": {"name": "r²SCAN+rVV10 supercell at one k-point, searched from several starting structures in PBEsol, corrected for its size, and set against HSE06's band edges", "program": "VASP 6.6.1, with our DFT code for the band edges and the permittivity, and pydefect 0.10.1 for the correction"}, "notes": ["Charges from +1 to −3 were calculated, in a supercell of 48 atoms whose images lie 9.7 Å apart. There, at one mean-value k-point, away from Γ, VASP relaxed 21 defect structures with PBEsol, and then, with r²SCAN+rVV10, the best at each charge that the defect held. A relaxation stops, often at its first step in the second functional, once it is predicted to gain under 4 meV more in the first or 8 meV in the second, and that gain is counted. One that runs out of steps may have up to 50 meV left. The size correction (after Kumagai and Oba) uses a static permittivity of 7.7 to 8.1 by axis. Of two sites it is on the one that is lowest at a charge of +1, by 0.06 eV in PBEsol. Its other charges were started only there, and on another site its levels may differ.", "The remaining notes are on the crystal's structure and ground state.", "The gap in r²SCAN+rVV10 is typically 20 to 30% too narrow, by our tests."], "caution": "Some of these results are doubtful; see the notes after them.", "structure": {"cell": {"a": 7.081, "b": 8.201, "c": 6.677}, "sites": [["Mg", "4a", 0.0867, 0.1235, 0], ["Zn", "4a", 0.0802, 0.6258, 0.0021], ["Se", "4a", 0.0743, 0.6182, 0.3691], ["Se", "4a", 0.0912, 0.1324, 0.3847]], "relaxed_in": "r²SCAN+rVV10", "starting_structure": "a calculated one from the Alexandria database"}, "values": {"host_band_gap_eV": 3.12, "stable_charges": [1, -1], "transition_levels": [{"charges": "+1/-1", "above_valence_band_eV": 2.31, "below_conduction_band_eV": 0.81}], "formation_energy_with_fermi_level_at_valence_band_top_eV": {"+1": -0.26, "-1": 4.37, "-2": 8.23}, "formation_energy_with_fermi_level_in_mid_gap_eV": 1.3, "growth_for_these_energies": {"favours_the_defect": "most", "chemical_potentials_from_elements_at_0_K_eV": {"F": -5.16, "Se": -1.66}, "in_equilibrium_with": ["the phases into which the crystal would decompose, in its place", "elemental Zn", "solid MgSe from the Materials Project", "solid ZnSe from the Materials Project", "solid MgF₂ from the Materials Project"]}}, "ground_state": {"method": "r²SCAN+rVV10", "program": "our DFT code", "energy_above_hull_meV_per_atom": 24, "magnetic_order": "none"}, "notes_on_the_results": {"notes": ["Aligned by the mean electrostatic potential, HSE06's valence-band top lies 0.33 eV below r²SCAN+rVV10's, and its conduction-band bottom 0.14 eV above r²SCAN+rVV10's, whose gap is 2.65 eV with the supercell's settings. Unless it is said below, a deep level stays put while those edges move, so its depth changes by that edge's shift.", "The level (+1/−1) takes more than one electron at once (negative U), and there the charge 0 lies 0.13 eV higher with its electron self-trapped (and its self-interaction taken out).", "At a charge of +1, it has 2 Mg at 1.91 Å, where Se had 2 Zn at 2.45 Å and 2 Mg at 2.56 Å (of which 2 Zn are now 3.59 to 3.62 Å away), and lies 0.8 Å off the site. At a charge of −1, it has 2 Mg at 1.88 Å, where Se had 2 Zn at 2.45 Å and 2 Mg at 2.56 Å (of which 2 Zn are now 3.04 to 3.11 Å away), and lies 1.5 Å off the site, and 2 Zn atoms have moved 0.8 Å towards the defect's site.", "These energies put the crystal 24 meV per atom above its competing phases of other formulas, which is within the functional's error, so it is taken as level with them, which narrows the chemical potentials' range or fixes them.", "The following capture's numbers are only for information, and aren't settled, since one of its two states is never stable. At a charge of 0 the defect can capture a hole from the valence-band top, which frees 2.44 eV. The atoms then move, by 6.9 amu^½ Å in mass-weighted distance, and give 1.00 eV to phonons, so the emission peaks at 1.44 eV. Of that relaxation, 0.13 eV is the correction for the cell's size, mostly for the ions' polarisation beyond it. The motion and its forces are only those within the cell. By the forces that set off that motion, the phonons' mean energy is 21 meV, and so the Huang–Rhys factor is 47. That makes the band 0.35 eV wide at half its height in the cold, and 0.55 eV at 300 K. The two states' parabolas cross 0.51 eV up, which is the classical barrier to capture without light. Any error in HSE06's gap passes into these energies. This capture is at the level (+1/0), 2.44 eV above the valence-band top and 0.68 eV below the conduction-band bottom. That isn't among the levels above, since the state at a charge of 0 misses being stable by 0.13 eV where it comes nearest. In that state the electron traps itself. 45% of its orbital is on one Zn, with 31% in all on three Se nearby. The Zn's 3 bonds to Se, of 2.38 Å, lengthen by 0.17 Å. The Zn moves 0.81 Å relative to those neighbours.", "At a charge of −3 at least one starting structure didn't settle, or rearranged the whole cell, and is left out.", "With the Fermi level at the valence-band top, the formation energy is 2.18 eV at a charge of 0 and 12.08 eV at −3. By these runs those charges are never stable, and in a larger cell the defect may not keep −3.", "F₂ is taken as no richer than at 1000 K and 1 bar, and all else is at 0 K. With the Fermi level less than 0.26 eV above the valence-band top its energy is below zero, so it would form until it had pushed the Fermi level back.", "Only the nearest neighbours are listed, so longer bonds may be left out. HSE06 often makes so wide a gap too narrow, by a few tenths of an eV or, in the widest, by over 2 eV, so levels may lie further from one edge or both than is given, and one just inside the true gap may be missed. The edges' error also passes into the formation energies of charged states, and of those with a shallow or localised carrier."], "on_the_method": {"known_error": "Twenty donors' levels were 0.15 eV from measured ones on average, but the seven deeper than 0.1 eV were 0.4 off and the worst 1.4; formation energies were 0.5 eV off for Schottky and Frenkel pairs, nearly all in halides, and a like calculation of neutral oxygen vacancies was 0.8 eV off."}}, "run_times": {"this_property": ["Our DFT code, r²SCAN single point, 2 runs (16 atoms): 19 s (36 k-points) and 34 s (96 k-points) on 4 vCPUs (AMD EPYC).", "Our DFT code, r²SCAN single point with band energies (16 atoms, 36 k-points, bands at 72 k-points): 19 s on 16 vCPUs (AMD EPYC).", "Our DFT code, r²SCAN single point with band energies (16 atoms, 36 k-points, bands at 5 k-points): 22 s on 4 vCPUs (AMD EPYC).", "Our DFT code, HSE06 single point (16 atoms, 36 k-points): 2.2 min on 16 vCPUs (AMD EPYC).", "Our DFT code, r²SCAN single point with band energies (16 atoms, 54 k-points, bands at 4 k-points): 27 s on 4 vCPUs (AMD EPYC).", "Our DFT code, r²SCAN DFPT Γ-point phonons, permittivity and Born charges with their ground state (16 atoms, 48 k-points, further k-points of its own for the field's response): 2.1 min on 16 vCPUs (AMD EPYC).", "pydefect, finite-size charge corrections, 28 runs: 2 to 5 s each on 4 vCPUs, summing to 95 s.", "Its runs, timed or not, include those on the perfect crystal, and any on an element, but not those behind its hull of competing phases."]}}